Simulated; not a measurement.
{"formula": "Cr6MnFe", "space_group": "P4/mmm", "property": "optical response and colour of a metal", "method": {"name": "r²SCAN", "program": "dft", "known_error": "In our tests on 21 metals, its reflectance near 633 nm missed the measured one by 4 percentage points in the median, but by 19 to 28 in copper, TiN and AuAl₂, and in an earlier test by 38 in VN."}, "notes": ["The spectrum is that of independent particles, without local fields or spin–orbit coupling. The free electrons' damping isn't calculated, but taken as 0.1 eV. The transitions between bands are smeared by 0.1 eV, and their lifetimes, which would smooth peaks and dips, are left out.", "A reflectance is a flat surface's at normal incidence, and the colour is that of its mirror reflection in daylight. They and ε are means over polarisations. The film is free-standing and has that mean ε, and the sunlight is AM1.5G. The sphere is far smaller than the wavelength, and a value for a range is a mean over photon energy.", "These are the figures of the magnetic order that is given, and can change much with that order. The plasma energy and colour can be far off if the moments are false.", "The lowest plasmon is taken as the first energy at which ε₁ rises through zero with an ε₂ under 2, or under 5 if that zero is sharp. The strongest peak of energy loss can lie far higher. Over 8 eV ε₁ often grazes zero, so the plasmon can be many eV wide, and another zero could have counted. Its energy hasn't been tested against measurement.", "The remaining notes are on the crystal's structure and ground state.", "r²SCAN puts the magnetic metals Cr, Fe and Co too low in energy beside many of their compounds, so one that has been made can seem unstable, most of all where that element is among its competing phases.", "r²SCAN can give a metal moments that are too large, or that the real one lacks, and can choose the wrong order.", "r²SCAN's large moments on Cr made several metals' volumes over 5% too large in our tests."], "values": {"unscreened_plasma_energy_of_free_electrons_eV": 2.49, "least_unscreened_plasma_energy_over_polarisations_eV": 2.38, "polarisation_of_plasmon_and_onset": "none, as they are those of the mean ε", "lowest_plasmon_eV": 15.93, "interband_onset_eV": null, "reflectance_percent": {"450 nm": 53, "550 nm": 53, "633 nm": 52, "650 nm": 53}, "permittivity_at_633_nm": {"ε1": 14, "ε2": 25}, "interband_ε2": {"0.5 eV": 29, "0.75 eV": 28, "1 eV": 23, "1.25 eV": 19, "1.5 eV": 20, "2 eV": 24, "3 eV": 24, "5 eV": 12}, "colour_CIELAB": {"L*": 78, "a*": 0, "b*": 0, "C*": 0}, "sunlight_absorbed_by_an_opaque_piece_percent": 47, "daylight_through_a_10_nm_film_percent": 17, "width_of_hyperbolic_range_eV": 0.0, "absorption_of_a_small_sphere_in_water_um2_per_um3": {"400 to 700 nm": 8.1, "700 to 1350 nm": 3.1}, "mean_interband_ε2_from_800_to_2500_nm": 24}, "structure": {"cell": {"a": 4.168, "c": 5.893}, "sites": [["Cr", "1a", 0, 0, 0], ["Cr", "1d", 0.5, 0.5, 0.5], ["Cr", "4i", 0, 0.5, 0.247], ["Mn", "1b", 0, 0, 0.5], ["Fe", "1c", 0.5, 0.5, 0]], "relaxed_in": "r²SCAN", "starting_structure": "a calculated one from the Open Quantum Materials Database"}, "ground_state": {"method": "r²SCAN", "program": "dft", "energy_above_hull_meV_per_atom": 124, "magnetic_order": "ferrimagnetic"}, "notes_on_the_results": {"notes": ["The free electrons' plasma energy is 2.49 eV (2.5 across c and 2.4 along c). The mean ε₁ first rises through zero at 0.38 eV, but with an ε₂ of 41 that is too damped to count as a plasmon. The lowest zero that is sharp, or has little loss, is the plasmon at 15.93 eV.", "Up to 8 eV, the mean ε₂ of the transitions between bands has local peaks of 28 at 1.8 eV and 3.9 at 7.6 eV. It is already over 1 at 0.3 eV, the lowest energy that is looked at, so no onset is given. A clear window, in which it stays under 1 just above the plasmon, is looked for only where the plasmon lies under 5 eV.", "At 633 nm, depending on the polarisation, it reflects 53% across c and 50% along c, a contrast of 3 points.", "The absorption of a small sphere of it in water has no strong, clear peak between 0.5 and 5 eV, but rises to 37 μm² per μm³ by 5 eV. The sphere's plasmon needs ε₁ near −3.5 and a small ε₂.", "From 3.61 eV to 3.69 eV, ε₁ is negative for one polarisation and positive for another. But to count as hyperbolic it has to be larger in size than ε₂ in both, and no such range is 0.05 eV wide. Within that stretch it comes nearest at 3.64 eV, where ε is −0.67 + 26i across c and 0.55 + 23i along c."]}, "run_times": {"this_property": ["r²SCAN single point with independent-particle optics (8 atoms, 864 k-points, 132 bands, k·p interpolation between the k-points, spin-polarised): 2.9 min on 4 vCPUs (AMD EPYC)."]}}